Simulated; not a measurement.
{"formula": "CaAg2SiS4", "space_group": "I222", "property": "band gap", "method": {"name": "HSE06, without phonons or spin–orbit coupling, but for the values that name the coupling", "program": "dft", "known_error": "In our tests on 80 compounds of Cu or Ag, HSE06 missed the measured gap by 0.35 eV on average, and was usually too narrow."}, "notes": ["Coordinates of k are in the reciprocal axes of the conventional cell."], "values": {"band_gap_eV": 1.47, "gap_type": "indirect", "valence_top_at": "zone-boundary point k = (0, 1, 0)", "conduction_bottom_at": "Γ", "least_direct_gap_eV": 2.04, "least_direct_gap_at": "zone-boundary point k = (0, 1, 0)", "band_gap_with_spin_orbit_eV": 1.46}, "structure": {"cell": {"a": 6.815, "b": 7.096, "c": 7.027}, "sites": [["Ag", "4g", 0, 0.2876, 0], ["Ca", "2b", 0.5, 0, 0], ["Si", "2c", 0, 0, 0.5], ["S", "8k", 0.1801, 0.1734, 0.3242]], "relaxed_in": "r²SCAN", "starting_structure": "a calculated one, made by putting other elements into a structure from the Materials Project or the Crystallography Open Database and relaxing it with the learned potential PET-OMat"}, "ground_state": {"method": "r²SCAN", "program": "dft", "energy_above_hull_meV_per_atom": 32, "band_gap_eV": 0.92, "magnetic_order": "none"}, "notes_on_the_results": {"notes": ["The gap with spin–orbit coupling is HSE06's, less the 0.01 eV that the coupling takes from the gap in r²SCAN on this structure."]}, "run_times": {"this_property": ["HSE06 single point (8 atoms, 108 k-points): 17 s on 16 vCPUs (AMD EPYC).", "r²SCAN+SOC single point with band energies (8 atoms, 108 k-points, with a search for the band edges over many further k-points): 39 s on 16 vCPUs (AMD EPYC).", "Together these used 15 vCPU-minutes.", "Of these, the runs added for a study of the band edges with spin–orbit coupling (methods run: r²SCAN+SOC) used 10 vCPU-minutes.", "A calculation may also rest on runs that weren't added for it."]}}